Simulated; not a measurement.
{"formula": "VMnNi4", "space_group": "C2/m", "property": "magnetic ground state among collinear orders", "method": {"name": "r²SCAN", "program": "dft", "known_error": "On metals of V to Ni other than oxides and halides in our tests, it told rightly whether a magnet has a net moment or is an antiferromagnet in 82 of 96, made strong magnets' net moments 14% too large on average, and gave moments to 13 of 22 that have no magnetic order. Its competing phases and elements may have used any of our builds. Put on one zero, their energies agreed within 0.13 meV per atom in nine of ten, but about one magnetic run in fifty ended in another state."}, "notes": ["The moments are spins alone, and a site's is that within a sphere whose radius is about 0.4 of its atom's shortest bond.", "A label such as Ni1 counts that element's sites, in the structure's order.", "Moments that are too large can reverse the polarisation's sign, as they do in iron.", "In our tests r²SCAN made most magnetic metals' net moments too large, a few by over half. A weak moment can be several times too large, and even a large one may not be real."], "caution": "Some of these results are doubtful; see the notes after them.", "values": {"magnetic_order": "ferrimagnetic", "kind_of_order_is_decided_in_this_method": true, "net_moment_μB_per_formula_unit": 2.54, "magnetisation_T": 0.44, "site_moments_μB": {"V": -1.32, "Mn": 3.22, "Ni1": 0.34, "Ni2": 0.12}, "spin_polarisation_at_fermi_level_percent": -13, "list_of_orders": [{"order": "the ground state's order (spins opposed in all of the Mn–V pairs at 2.50 Å, all at 3.56 Å, none of the Mn–Mn pairs at 4.35 Å, all of the Mn–V pairs at 4.37 Å and none of the Mn–Mn pairs at 4.37 Å)", "energy_meV_per_magnetic_atom": 0}, {"order": "spins opposed in all of the Mn–V pairs at 2.50 Å, none at 3.56 Å, all of the Mn–Mn pairs at 4.35 Å, half of the Mn–V pairs at 4.37 Å and half of the Mn–Mn pairs at 4.37 Å (1.0 μB on V)", "energy_meV_per_magnetic_atom": 8.4}, {"order": "spins opposed in all of the Mn–V pairs at 2.50 Å, all at 3.56 Å, none of the Mn–Mn pairs at 4.35 Å, none of the Mn–V pairs at 4.37 Å and all of the Mn–Mn pairs at 4.37 Å (1.0 μB on V)", "energy_meV_per_magnetic_atom": 20}]}, "structure": {"cell": {"a": 4.353, "b": 7.582, "c": 4.343, "beta": 109.74}, "sites": [["V", "2a", 0, 0, 0], ["Mn", "2d", 0, 0.5, 0.5], ["Ni", "4g", 0, 0.3304, 0], ["Ni", "4h", 0, 0.1689, 0.5]], "relaxed_in": "r²SCAN", "starting_structure": "a calculated one from the Alexandria database"}, "ground_state": {"method": "r²SCAN", "program": "dft", "energy_above_hull_meV_per_atom": 88}, "notes_on_the_results": {"notes": ["By their coarse meshes of k-points, the list's energies can be several meV off.", "The polarisation is averaged over about 0.1 eV, and is negative since it favours the minority spin.", "Spins are opposed in all of the Mn–V pairs at 2.50 Å and in all at 3.56 Å.", "This is the lowest state found from ten collinear starts. The list's distances and energies, per V or Mn atom, are from rougher runs with fewer k-points, on the structure relaxed from parallel spins. Some spins of a parallel start turned over by themselves, so there is no relaxed parallel state to compare with. The list leaves out further states, from +74 up."]}}